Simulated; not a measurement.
{"material": "amorphous Al₆₁Hf₃₉ oxide", "family": "amorphous high-κ oxides", "design": {"base": "Al", "second": "Hf", "second_percent": 39, "third": null, "third_percent": 0, "fourth": null, "fourth_percent": 0, "nitrogen": 0}, "nominal_atomic_percent": {"Al": 22.63, "Hf": 14.47, "O": 62.89}, "method": "One cell of this glass, which learned potentials quenched from the melt and DFT then relaxed. One cell's values scatter about the glass's. Springs kept the hot anions from pairing. So fast a quench leaves more disorder than a real glass has, and the composition may really crystallise or unmix. VASP then calculated the cells in r²SCAN+rVV10 at one k-point, without spin. A cell counts as relaxed if no force is over 0.15 eV/Å. A learned potential proposes how the ions follow a strain or a field, and directions in which it slides are pinned. That can leave one cell's modulus a fifth too high. The moduli are Voigt's averages, an upper bound. Neighbours are counted within 1.32 times the cation's usual distance to its three nearest anions, and their means are over the cations. The mean bond length averages each kind of bond's median. The formation energy is from the elements' crystals and molecules, whose runs had their own cutoff and k-meshes, with no correction. The electrons' responses are plain r²SCAN's. The spectrum is of independent electrons on a finer mesh, with the empty bands raised by HSE06's shift. Tauc's line is fitted where α is 30,000 to 200,000 per cm, and no gap is given where it ends well below the cells' lowest transitions. The index is at 633 nm, from ε∞ in a finite field, with that spectrum's dispersion.", "check_against_measurements": {"summary": "Against measurements on dense films and bulk glasses of oxides and oxynitrides, this method's mean error, and its root-mean-square error in a change, were: density 1% low and 5% (45 cases); Young's modulus 18% low and 21% (29 cases); index 1% high and 3% (34 cases); dielectric constant κ 3% low and 37% (76 cases); Tauc gap 13% low and 23% (31 cases, and 1 with no value). Over amorphous materials of all sorts, they were 1% high and 2% for 50 bond lengths, and 1% high and 13% for 53 coordination numbers. No formation energy or thermal conductivity was compared.", "properties": {"density": {"bar": "met", "least_change_taken_as_resolved": "12%"}, "Young's modulus": {"bar": "missed, with an error in a change of 21% (23% among films), against a bar of 11% and 64% for predicting no change", "least_change_taken_as_resolved": "26%"}, "refractive index": {"bar": "missed, with an error in a change of 4.1% among films, against a bar of 3.5% and 19% for predicting no change", "least_change_taken_as_resolved": "7%"}, "dielectric constant κ": {"bar": "missed, with an error in a change of 37% (45% among films), against a bar of 15% and 90% for predicting no change", "least_change_taken_as_resolved": "57%"}, "Tauc gap": {"bar": "missed, with an error in a change of 23%, against a bar of 9% and 39% for predicting no change", "least_change_taken_as_resolved": "26%"}, "mean bond length": {"bar": "missed, with an error in a change of 2.7% among films, against a bar of 2% and 22% for predicting no change", "least_change_taken_as_resolved": "4%"}, "mean coordination number": {"bar": "missed, with an error in a change of 13% (15% among films), against a bar of 10% and 69% for predicting no change", "least_change_taken_as_resolved": "17%"}}}, "atoms_in_the_cell": {"Al": 22, "Hf": 14, "O": 61}, "density_g_per_cm3": 6.067, "youngs_modulus_gpa": 163.574, "mean_coordination": 5.306, "mean_bond_length_angstrom": 1.946, "formation_energy_ev_per_atom": -3.449, "bulk_modulus_gpa": 146.355, "shear_modulus_gpa": 62.256, "failures": [], "structure_from_the_learned_potential": {"cubic_cell_side_angstrom": 10.37, "positions_angstrom": {"Al": [[8.836, 7.289, 3.722], [9.422, 1.035, 3.666], [1.857, 7.504, 6.659], [5.337, 1.312, 3.754], [5.28, 8.474, 0.643], [5.452, 4.158, 4.191], [7.162, 9.142, 9.363], [9.768, 10.128, 0.914], [4.848, 6.186, 6.672], [4.242, 2.194, 1.085], [3.855, 9.218, 5.957], [6.43, 6.027, 2.308], [6.557, 9.232, 4.769], [9.048, 2.533, 0.889], [3.393, 5.303, 1.922], [3.962, 0.179, 9.084], [1.791, 6.525, 9.678], [4.02, 7.935, 3.287], [7.0, 0.516, 1.764], [0.741, 1.157, 9.006], [2.532, 10.213, 1.108], [7.249, 2.106, 6.036]], "Hf": [[8.729, 3.925, 4.267], [8.968, 3.637, 8.135], [2.073, 2.568, 3.595], [1.044, 5.74, 3.84], [6.595, 5.846, 9.081], [1.188, 9.342, 3.662], [8.555, 6.609, 6.587], [10.015, 8.202, 8.755], [6.5, 1.839, 8.951], [8.993, 10.219, 6.531], [3.505, 4.23, 9.281], [9.085, 5.83, 0.85], [1.378, 4.016, 6.739], [3.925, 1.9, 6.278]], "O": [[0.229, 6.905, 0.035], [2.051, 2.323, 5.624], [7.045, 3.84, 8.869], [4.942, 5.067, 2.727], [7.836, 8.01, 4.982], [6.586, 9.595, 0.714], [0.182, 7.635, 3.423], [8.886, 1.819, 5.156], [5.25, 7.493, 2.081], [0.93, 9.509, 1.447], [9.994, 5.034, 7.199], [7.551, 1.71, 0.372], [5.907, 10.297, 8.744], [1.662, 7.785, 8.462], [4.381, 0.372, 4.992], [6.995, 5.46, 0.683], [5.0, 8.312, 4.759], [10.228, 7.803, 6.72], [8.878, 9.146, 10.147], [2.063, 4.343, 2.675], [4.544, 1.908, 9.704], [9.031, 2.604, 2.667], [0.388, 2.623, 8.035], [4.688, 4.885, 5.57], [2.152, 8.844, 5.398], [5.578, 1.663, 2.017], [2.253, 0.602, 9.689], [6.059, 7.714, 9.615], [2.802, 6.656, 3.152], [3.105, 6.11, 0.334], [7.993, 3.866, 6.253], [4.082, 2.691, 4.088], [3.739, 7.574, 6.834], [4.718, 5.436, 8.372], [3.068, 3.125, 7.693], [6.46, 2.588, 4.471], [3.853, 3.843, 0.832], [3.891, 9.434, 0.169], [7.073, 0.118, 5.927], [3.073, 9.341, 2.764], [7.1, 4.992, 3.68], [6.588, 6.457, 7.03], [1.758, 5.894, 5.82], [0.039, 10.183, 8.083], [7.994, 7.083, 2.225], [9.337, 3.986, 10.293], [6.442, 10.278, 3.384], [8.74, 0.117, 2.269], [2.846, 1.479, 1.847], [10.166, 1.334, 0.162], [8.572, 6.394, 8.825], [1.808, 5.05, 8.686], [8.212, 1.636, 7.722], [0.495, 3.87, 4.662], [9.855, 5.158, 2.504], [8.144, 8.757, 7.783], [5.735, 2.268, 7.063], [3.63, 0.108, 7.324], [0.825, 1.015, 3.397], [9.297, 5.925, 4.813], [9.824, 9.884, 4.749]]}}, "structure_relaxed_by_dft": {"cubic_cell_side_angstrom": 10.365, "positions_angstrom": {"Al": [[8.832, 7.291, 3.719], [9.415, 1.026, 3.668], [1.849, 7.505, 6.655], [5.332, 1.311, 3.75], [5.278, 8.46, 0.643], [5.454, 4.153, 4.191], [7.155, 9.134, 9.351], [9.76, 10.113, 0.913], [4.839, 6.181, 6.677], [4.244, 2.197, 1.082], [3.851, 9.224, 5.958], [6.428, 6.021, 2.31], [6.556, 9.232, 4.772], [9.045, 2.526, 0.889], [3.392, 5.296, 1.926], [3.967, 0.176, 9.074], [1.794, 6.543, 9.682], [4.022, 7.932, 3.29], [6.993, 0.516, 1.763], [0.745, 1.161, 9.002], [2.535, 10.201, 1.101], [7.242, 2.103, 6.039]], "Hf": [[8.732, 3.918, 4.276], [8.966, 3.643, 8.144], [2.066, 2.561, 3.589], [1.041, 5.74, 3.837], [6.59, 5.835, 9.073], [1.188, 9.335, 3.649], [8.546, 6.604, 6.575], [10.014, 8.198, 8.747], [6.492, 1.845, 8.95], [8.994, 10.231, 6.533], [3.479, 4.234, 9.278], [9.074, 5.827, 0.846], [1.369, 4.023, 6.728], [3.924, 1.92, 6.266]], "O": [[0.223, 6.908, 0.028], [2.041, 2.319, 5.617], [7.038, 3.833, 8.867], [4.941, 5.057, 2.728], [7.826, 8.0, 4.981], [6.577, 9.59, 0.712], [0.184, 7.629, 3.424], [8.885, 1.815, 5.158], [5.252, 7.485, 2.086], [0.93, 9.497, 1.441], [9.978, 5.024, 7.177], [7.549, 1.707, 0.372], [5.908, 10.287, 8.729], [1.667, 7.795, 8.458], [4.362, 0.379, 4.98], [6.982, 5.448, 0.684], [4.997, 8.316, 4.759], [10.237, 7.781, 6.72], [8.867, 9.141, 10.136], [2.064, 4.339, 2.68], [4.543, 1.904, 9.696], [9.032, 2.601, 2.669], [0.392, 2.628, 8.041], [4.685, 4.871, 5.578], [2.15, 8.84, 5.39], [5.58, 1.669, 2.014], [2.257, 0.607, 9.687], [6.057, 7.701, 9.613], [2.806, 6.652, 3.159], [3.099, 6.113, 0.347], [7.986, 3.859, 6.249], [4.078, 2.694, 4.082], [3.735, 7.574, 6.832], [4.707, 5.434, 8.373], [3.066, 3.136, 7.684], [6.452, 2.581, 4.475], [3.841, 3.842, 0.833], [3.891, 9.42, 0.162], [7.071, 0.121, 5.93], [3.078, 9.336, 2.756], [7.099, 4.99, 3.69], [6.577, 6.452, 7.025], [1.759, 5.892, 5.819], [0.044, 10.185, 8.076], [7.995, 7.073, 2.221], [9.33, 3.98, 10.293], [6.442, 10.276, 3.386], [8.734, 0.119, 2.264], [2.851, 1.473, 1.845], [10.163, 1.327, 0.164], [8.563, 6.367, 8.812], [1.797, 5.074, 8.675], [8.212, 1.637, 7.72], [0.493, 3.869, 4.659], [9.858, 5.15, 2.492], [8.153, 8.745, 7.774], [5.735, 2.264, 7.063], [3.636, 0.117, 7.316], [0.821, 1.009, 3.392], [9.302, 5.924, 4.801], [9.812, 9.869, 4.738]]}}, "run_times": ["melt and quench on the learned potential PET-MAD-S 1.6 (with VASP's single points, to correct its pressure), 4 runs (97 atoms): 3,658 to 5,774 s each on 4 vCPUs (Intel Xeon).", "r²SCAN+rVV10 relaxation in VASP, 6 runs (97 atoms): 252 to 741 s each on 16 vCPUs (AMD EPYC, Intel Xeon).", "r²SCAN response to a field in VASP, 4 runs (97 atoms): 584 to 1,893 s each on 16 vCPUs (AMD EPYC, Intel Xeon).", "r²SCAN+rVV10 force constants in VASP, 4 runs (97 atoms): 416 to 608 s each on 16 vCPUs (AMD EPYC, Intel Xeon).", "r²SCAN+rVV10 elastic constants in VASP, 6 runs (97 atoms): 645 to 1,373 s each on 16 vCPUs (AMD EPYC, Intel Xeon).", "HSE06 levels in VASP, 4 runs (97 atoms): 119 to 187 s each on 16 vCPUs (AMD EPYC).", "r²SCAN optical spectrum in VASP, 4 runs (97 atoms): 352 to 665 s each on 16 vCPUs (AMD EPYC, Intel Xeon).", "melt and quench on the learned potential PET-MAD-S 1.6, 2 runs (97 atoms): 4,999 to 6,193 s each on 4 vCPUs (AMD EPYC)."]}